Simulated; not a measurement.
{"formula": "Co2Ni8Pd", "space_group": "C2/m", "property": "magnetocrystalline anisotropy and orbital moments", "method": {"name": "r²SCAN with spin–orbit coupling, in the projected form, by second variation, summed by tetrahedra, without the spins' canting", "program": "dft", "known_error": "On 20 ferromagnetic metals in our tests, given their measured structures and orders, it had the measured easy direction for 16 and the anisotropy constant within a factor of two for 10, but another order can reverse its sign. r²SCAN has no unique form for spins that can tilt. On 60 random magnets with small cells, in the DFT code but with smearing, older PAW data and coarser k-meshes, the spin–orbit part in its multicollinear form, which we trust less, differed from the projected form's by a median of 21%, and had the other sign for 6."}, "notes": ["The anisotropy field is 2K/M, the magnetic hardness is √(K/μ₀M²), and the bound on the energy product is for a coercivity as large as that field.", "The anisotropy is for 0 K, and includes the dipolar energy. We haven't tested the orbital moments against measurements.", "An element's sites are numbered as they come in the structure.", "The remaining notes are on the crystal's structure and ground state.", "r²SCAN puts the magnetic metals Cr, Fe and Co too low in energy beside many of their compounds, so one that has been made can seem unstable, most of all where that element is among its competing phases.", "r²SCAN can give a metal moments that are too large, or that the real one lacks, and can choose the wrong order."], "structure": {"cell": {"a": 12.785, "b": 3.51, "c": 5.566, "beta": 104.73}, "sites": [["Co", "4i", 0.271, 0, 0.3674], ["Ni", "4i", 0.0927, 0, 0.461], ["Ni", "4i", 0.1851, 0, 0.9079], ["Ni", "4i", 0.359, 0, 0.809], ["Ni", "4i", 0.4504, 0, 0.2815], ["Pd", "2a", 0, 0, 0]], "relaxed_in": "r²SCAN", "starting_structure": "a calculated one from the Alexandria database"}, "values": {"anisotropy_constant_MJ_per_m3": 0.3, "anisotropy_energy_meV_per_magnetic_atom": 0.023, "easy_axis": "[0.71 0 1]", "hard_axis": "[−0.19 0 1]", "direction_is_clear_of_the_k_point_error": true, "anisotropy_field_T": 0.78, "magnetic_hardness_parameter": 0.64, "bound_on_the_energy_product_kJ_per_m3": 183, "spin_magnetisation_T": 0.96, "orbital_moments_μB": {"spins along [0.71 0 1]": {"Co": 0.087, "Ni1": 0.051, "Ni2": 0.054, "Ni3": 0.055, "Ni4": 0.055, "Pd": 0.023}, "spins along b": {"Co": 0.08, "Ni1": 0.05, "Ni2": 0.051, "Ni3": 0.054, "Ni4": 0.054, "Pd": 0.023}}}, "ground_state": {"method": "r²SCAN", "program": "dft", "energy_above_hull_meV_per_atom": 26, "magnetic_order": "ferromagnetic"}, "notes_on_the_results": {"notes": ["Spin–orbit coupling is added to the collinear state by second variation. In r²SCAN the spin moments within atomic spheres are Co 2.03, Ni1 0.81, Ni2 0.83, Ni3 0.80, Ni4 0.82, Pd 0.23 μB. The magnetic atoms are taken to be those of Co, Ni1, Ni2, Ni3 and Ni4.", "The easiest direction is [0.71 0 1]. Spins along b cost 0.0225 meV per magnetic atom more, and along [−0.19 0 1], the hardest, 0.0378. The barrier between the first two is K = 0.299 MJ/m³, to within about 0.046 from the k-points and how they are summed.", "In meV per magnetic atom, the energy along b less that along [0.71 0 1] is made of +0.0240 from spin–orbit coupling in second variation with smearing, +0.0022 from removing the smearing and −0.0036 from the dipolar fields between the atoms (without a sample's shape). Half the change in each element's spin–orbit energy is Co +0.0287, Ni −0.0219, Pd +0.0172. That splits what two elements cause together equally between them, and would add up to the first part if second order were exact.", "Orbital moments are means over a site's atoms, projected on orthogonalised (Löwdin) atomic orbitals, in second variation, and positive where parallel to the atom's spin.", "The dipolar part is summed over the spin density of the run without spin–orbit coupling. It leaves out each atom's field on itself, taking an atom to be all the points that lie nearest to it.", "In its projected form, r²SCAN sees the spin density only along the direction that is being tested, so a tilt of the spins away from that direction has no exchange field. Symmetry lets the spins cant when they lie along some of these directions. The projected form leaves out the energy of that canting, which can exceed the whole anisotropy, and reverse its sign.", "The finest k-mesh has 2,688 points. The directions' energies are summed on it by tetrahedra, which have no smearing but converge more slowly with the k-mesh. The density, the spin and orbital moments and the elements' shares have a Gaussian smearing of 0.1 eV. The PAW data and the cutoff, of 561 eV, are the defaults of the DFT code."]}, "run_times": {"this_property": ["r²SCAN single point (11 atoms, 336 k-points, spin-polarised): 19 s on 8 vCPUs (AMD EPYC).", "NumPy and SciPy, dipolar sum over the spin density: 2 s on 8 vCPUs (AMD EPYC).", "r²SCAN single point with force-theorem magnetic anisotropy, continued from the converged state (11 atoms, 336 k-points, 2,688-point k-mesh for the non-self-consistent bands, spin-polarised): 4.0 min on 8 vCPUs (AMD EPYC).", "Together these used 35 vCPU-minutes."]}}